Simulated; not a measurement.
{"formula": "MgCd4Se5", "space_group": "I-4", "property": "spin–orbit splittings at the band edges", "method": {"name": "r²SCAN with spin–orbit coupling", "program": "dft", "known_error": "In our tests on 11 semiconductors with no atom heavier than tellurium, r²SCAN's split-off energies were typically 5% under the measured ones (in Carrier and Wei, arXiv:cond-mat/0403409), while its gaps are usually too narrow, and its spin splittings have had only one test against measurement (Sakano et al., arXiv:1205.3005)."}, "notes": ["The bands, and so the gap, were made self-consistent with spin–orbit coupling, with no atom moved.", "The remaining notes are on the crystal's structure and ground state.", "The gap in r²SCAN+rVV10 is typically 20 to 30% too narrow, by our tests."], "values": {"r²SCAN_gap_without_the_coupling_eV": 1.51, "r²SCAN_gap_with_the_coupling_eV": 1.39, "valence_top_at": "Γ", "conduction_bottom_at": "Γ", "valence_split_off_energy_eV": 0.36, "valence_spin_splitting_meV": 0, "valence_spin_splitting_coefficient_α_eV_Å": "under 0.05", "conduction_spin_splitting_meV": 0, "conduction_spin_splitting_coefficient_α_eV_Å": "under 0.05"}, "structure": {"cell": {"a": 9.589, "c": 6.065}, "sites": [["Mg", "2a", 0, 0, 0], ["Cd", "8g", 0.1003, 0.2984, 0.5008], ["Se", "2c", 0, 0.5, 0.25], ["Se", "8g", 0.0973, 0.8044, 0.757]], "relaxed_in": "r²SCAN+rVV10", "starting_structure": "a calculated one, made by putting other elements into a structure from the Materials Project or the Crystallography Open Database and relaxing it with the learned potential PET-OMat"}, "ground_state": {"method": "r²SCAN+rVV10", "program": "dft", "energy_above_hull_meV_per_atom": 6, "magnetic_order": "none"}, "notes_on_the_results": {"notes": ["Without the coupling, the valence edge at Γ has three levels within 7.2 meV. With it, the second pair of levels there lies 4.7 meV lower than the first, and the third 358 meV lower. That fits one threefold level which the crystal field has split, with a split-off energy of 356 meV, though the levels' orbitals weren't examined.", "Without the coupling, the conduction edge isn't a threefold level that lies clear of the other bands, so it gets no split-off energy.", "Spins at the valence edge: the band's two branches lie within 1 meV of each other. Near Γ they have no splitting that is linear in k, or one with a coefficient under 0.05 eV Å.", "Spins at the conduction edge: the band's two branches lie within 1 meV of each other. Near Γ they have no splitting that is linear in k, or one with a coefficient under 0.05 eV Å."]}, "run_times": {"this_property": ["r²SCAN single point, 2 runs (10 atoms): 7 s (32 k-points) and 14 s (160 k-points) on 4 vCPUs (AMD EPYC).", "r²SCAN single point with band energies, 2 runs (10 atoms, 32 k-points): 7 s (bands at 3 k-points) and 23 s (bands at 45 k-points) on 4 vCPUs (AMD EPYC).", "r²SCAN+SOC single point with band energies (10 atoms, 32 k-points, with a search for the band edges over many further k-points): 44 s on 16 vCPUs (AMD EPYC).", "Together these used 15 vCPU-minutes."]}}